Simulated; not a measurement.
{"material": "amorphous SiO₂/largely crystalline HfO₂ with an oxide layer of 50% Ta and 50% Y", "family": "dipole layers between amorphous silica and largely crystalline hafnia", "design": {"dopant": "Y", "codopant": "Ta", "share": 50}, "added_cations_1e14_per_cm2": {"Ta": 3.63, "Y": 3.63}, "method": "Learned potentials made this structure. NEP89 quenched the two films, and PET-MAD relaxed them, and then, with every mass set to 25 u, melted the middle of the stack at 5000 K, held it at 3200 K for 4.5 ps, cooled it to 1400 K in 9 ps and then to 100 K, and relaxed it. r²SCAN at 500 eV (PAW, Γ point, dipole correction) then relaxed it for up to 12 steps, towards 0.12 eV/Å. Atoms tagged 0 stayed where the potentials put them, and those tagged 2 moved as one body. The undoped stacks' and crystalline oxides' values were calculated beforehand in the DFT code, with the same PAW files. A threshold shift is the vacuum step of a blank, which is the same stack with a layer of HfO₂, less this stack's.", "check_against_measurements": "This method missed its check: for six elements, differences between mean shifts were 0.32 V off, where 0.25 was allowed and predicting no change gives 0.44. That supports a large change's direction, and not its size. The other quantities are unchecked. Measured with Y alone, in other stacks: −0.14 V for 0.1 nm of its oxide, and −0.22 V for 0.7 nm (Zheng et al., IEEE Transactions on Electron Devices, 2022).", "limits": "There is no silicon channel, gate metal or fixed charge, and the layer was put at the interface by hand. The potentials have no explicit long-range electrostatics. PET-MAD's energies favour large dipoles more than r²SCAN's do, so it probably exaggerates differences between layers. The slab's free faces can set its gap. The melt's height is fixed by an assumed volume for each oxide, which the added thickness mostly repeats.", "note": "This is one small glass. Its step scatters from glass to glass by 0.6 to 1.2 V, depending on the layer, so only the mean of many is a prediction. A state's shares are as the DFT code divides it among the atoms, and another division would give other shares.", "zero_of_the_shifts": "The blank only adds HfO₂ to HfO₂, which should shift nothing, yet its vacuum step lies 0.26 ± 0.05 V from that of the stack with no layer, for an unknown cause. So the zero of these shifts is unsure by about that much, and those from the blank were mostly more negative than the measured ones. This layer's mean shift is negative from the blank and positive from the stack with no layer, so the calculation doesn't show which way it moves a threshold.", "threshold_shift_of_all_cells_V": {"mean": -0.255, "standard_error": 0.076, "cells": 125, "mean_from_the_stack_with_no_layer": 0.014}, "r2SCAN": {"vacuum_step_hafnia_less_silica_eV": -1.022, "slab_gap_eV": 3.86, "highest_filled_state_shares": {"O": 0.95, "Si": 0.0, "Hf": 0.05, "Ta": 0.0, "Y": 0.0}, "lowest_empty_state_shares": {"O": 0.36, "Si": 0.0, "Hf": 0.06, "Ta": 0.58, "Y": 0.0}, "threshold_shift_V": -0.317, "largest_force_left_eV_per_angstrom": 0.062, "dopants": {"Ta": {"effective_coordination_number": 5.33, "oxygen_bond_angstrom": 1.958, "share_of_its_oxygens_on_Si": 0.16, "share_of_its_oxygens_on_Hf": 0.84}, "Y": {"effective_coordination_number": 4.89, "oxygen_bond_angstrom": 2.223, "share_of_its_oxygens_on_Si": 0.45, "share_of_its_oxygens_on_Hf": 0.65}}, "Si_O_Si_bridges": 40, "oxygens_on_one_Si": 16, "O_O_bonds": 0}, "structure_from_the_learned_potentials": {"cell_angstrom": [10.5, 10.5, 30.0], "elements": "O Si O O O O Si O O O Si O O O Si O O Si O Si O Si O O O Si O Si Si O Si Si O O O O Si O O O O O Si O O O O O Si Si Si Si O O O O O O O O Si O O Si Si Si O O Si O Si O Hf O O O Hf Hf Hf O O O Hf Hf O O O Hf Hf O O Hf O O O O Hf O O Hf Hf Hf O O O O O O Hf O Hf O O O O O Hf O Hf Hf O Hf O Hf O O O O O O Hf O Hf O O O O O Hf Hf O O O O O O O O Ta O O O O O Ta O Y Ta O Y O Ta O O O Y O Y", "tags": "101011110110010110111010100010111101110000100001001010100100000101101100222222211122122112121111122112221122211121212121212121212211221212111211111111111111111111111111", "positions_angstrom": [[5.582, 1.478, 13.833], [9.276, 6.598, 9.016], [0.306, 10.276, 11.898], [2.996, 5.014, 5.299], [8.226, 3.543, 10.547], [3.32, 5.566, 12.103], [8.033, 4.931, 14.362], [9.844, 1.99, 13.109], [1.563, 6.036, 7.03], [10.448, 4.81, 11.729], [10.287, 1.31, 11.744], [9.256, 2.443, 7.584], [2.486, 1.594, 9.024], [3.31, 0.393, 15.988], [8.118, 1.306, 7.473], [9.103, 1.161, 10.693], [6.208, 8.658, 14.332], [5.619, 5.34, 8.57], [1.867, 8.353, 12.1], [0.854, 9.216, 13.023], [6.583, 1.609, 11.384], [3.418, 9.474, 7.553], [4.833, 3.4, 12.046], [8.483, 7.932, 8.498], [5.189, 5.191, 10.122], [4.455, 5.193, 6.002], [5.246, 6.572, 5.64], [1.819, 4.564, 6.367], [5.231, 1.835, 12.261], [4.248, 5.209, 7.66], [6.877, 9.216, 15.728], [1.736, 2.858, 9.812], [5.514, 2.598, 17.006], [10.315, 8.223, 13.748], [0.328, 7.123, 8.963], [3.458, 8.6, 14.926], [10.054, 2.489, 14.646], [2.897, 3.854, 10.237], [0.644, 3.569, 8.871], [4.739, 2.2, 7.716], [10.146, 8.079, 6.589], [4.772, 8.794, 6.978], [8.883, 4.828, 11.369], [6.522, 4.073, 8.051], [7.016, 1.912, 6.439], [3.622, 9.763, 9.156], [6.17, 6.789, 8.098], [4.042, 0.867, 11.831], [5.922, 2.996, 6.96], [5.887, 7.631, 6.725], [7.741, 1.971, 10.343], [8.675, 8.676, 7.072], [1.11, 2.0, 11.058], [8.685, 10.321, 7.121], [8.528, 6.203, 15.267], [0.257, 4.085, 6.264], [2.465, 3.141, 6.888], [5.603, 8.513, 16.596], [2.119, 8.528, 7.406], [7.323, 1.287, 8.887], [10.026, 3.853, 7.717], [3.101, 0.407, 6.82], [5.366, 3.873, 5.7], [4.912, 7.964, 15.134], [0.922, 7.451, 7.469], [2.338, 9.672, 15.419], [8.038, 5.038, 12.764], [9.201, 5.213, 8.117], [4.081, 4.537, 11.164], [8.665, 6.177, 10.448], [3.167, 1.871, 7.568], [7.318, 8.254, 6.235], [9.726, 2.429, 23.171], [8.371, 9.432, 24.632], [3.12, 5.928, 24.642], [8.37, 5.928, 24.633], [9.738, 5.927, 23.164], [7.069, 4.176, 24.271], [9.738, 9.43, 23.163], [9.526, 5.997, 21.046], [6.869, 2.324, 20.769], [6.893, 5.85, 20.894], [1.824, 7.678, 24.272], [7.075, 7.679, 24.263], [4.171, 9.409, 20.979], [8.312, 0.692, 22.681], [5.921, 2.43, 24.699], [0.242, 2.332, 19.054], [7.958, 7.62, 20.555], [3.062, 4.171, 22.69], [0.18, 6.013, 17.232], [1.816, 0.68, 24.279], [8.991, 5.039, 18.932], [2.888, 4.996, 16.592], [1.299, 0.476, 18.995], [5.76, 5.549, 17.311], [10.156, 7.503, 15.66], [0.668, 2.429, 24.701], [5.591, 4.176, 22.887], [8.368, 0.816, 17.129], [2.699, 4.18, 20.597], [4.486, 5.929, 23.169], [0.342, 4.176, 22.888], [5.93, 5.934, 24.691], [4.728, 6.434, 14.799], [9.443, 2.439, 20.732], [3.075, 7.681, 22.687], [5.59, 0.683, 22.887], [4.474, 2.43, 23.178], [0.845, 6.036, 14.796], [2.881, 0.669, 20.543], [4.15, 5.917, 21.056], [5.932, 9.427, 24.693], [9.386, 0.202, 18.8], [5.601, 7.68, 22.875], [4.156, 0.753, 18.994], [7.069, 0.681, 24.27], [6.633, 4.081, 19.08], [4.486, 9.43, 23.171], [8.014, 0.663, 20.489], [3.112, 2.432, 24.659], [5.415, 5.894, 19.33], [8.313, 4.17, 22.682], [8.022, 4.162, 20.568], [0.679, 5.932, 24.695], [1.702, 2.358, 20.572], [3.12, 9.432, 24.643], [4.093, 7.492, 19.01], [0.342, 0.683, 22.888], [3.061, 0.692, 22.692], [4.78, 4.772, 15.816], [4.06, 4.108, 19.145], [1.817, 4.176, 24.278], [8.362, 2.43, 24.65], [0.772, 3.096, 17.271], [0.353, 7.679, 22.878], [4.188, 2.374, 21.039], [8.326, 7.681, 22.677], [5.377, 2.402, 19.285], [2.896, 7.672, 20.579], [7.004, 9.439, 20.706], [0.678, 9.426, 24.694], [0.972, 3.284, 14.723], [9.459, 7.822, 19.147], [3.894, 3.06, 15.022], [1.337, 7.784, 19.064], [6.644, 4.419, 15.01], [1.14, 8.892, 16.208], [0.29, 9.369, 19.556], [6.646, 0.329, 15.983], [8.996, 3.721, 14.98], [8.73, 2.57, 17.898], [8.418, 8.987, 16.178], [1.638, 6.039, 20.758], [4.779, 1.58, 15.563], [6.834, 0.719, 18.72], [2.624, 10.302, 10.828], [1.181, 4.584, 16.194], [9.636, 1.276, 15.625], [7.765, 4.468, 17.204], [1.646, 9.423, 20.913], [0.15, 6.082, 19.381], [1.632, 10.22, 14.047], [0.93, 4.3, 19.378], [6.693, 7.485, 19.022], [5.439, 9.317, 19.042], [9.561, 9.549, 21.04], [1.385, 6.166, 12.632]]}, "structure_after_r2SCAN": {"cell_angstrom": [10.5, 10.5, 30.0], "elements": "O Si O O O O Si O O O Si O O O Si O O Si O Si O Si O O O Si O Si Si O Si Si O O O O Si O O O O O Si O O O O O Si Si Si Si O O O O O O O O Si O O Si Si Si O O Si O Si O Hf O O O Hf Hf Hf O O O Hf Hf O O O Hf Hf O O Hf O O O O Hf O O Hf Hf Hf O O O O O O Hf O Hf O O O O O Hf O Hf Hf O Hf O Hf O O O O O O Hf O Hf O O O O O Hf Hf O O O O O O O O Ta O O O O O Ta O Y Ta O Y O Ta O O O Y O Y", "tags": "101011110110010110111010100010111101110000100001001010100100000101101100222222211122122112121111122112221122211121212121212121212211221212111211111111111111111111111111", "positions_angstrom": [[5.714, 1.449, 13.785], [9.276, 6.598, 9.016], [0.339, 10.322, 11.964], [2.996, 5.014, 5.299], [8.296, 3.541, 10.473], [3.389, 5.579, 12.089], [8.234, 4.907, 14.314], [9.827, 2.104, 13.002], [1.563, 6.036, 7.03], [10.564, 4.792, 11.535], [10.322, 1.331, 11.706], [9.256, 2.443, 7.584], [2.486, 1.594, 9.024], [3.542, 0.272, 15.929], [8.118, 1.306, 7.473], [9.182, 1.152, 10.611], [6.412, 8.662, 14.183], [5.619, 5.34, 8.57], [1.901, 8.377, 11.988], [0.95, 9.217, 12.998], [6.686, 1.64, 11.386], [3.418, 9.474, 7.553], [4.887, 3.399, 12.041], [8.483, 7.932, 8.498], [5.219, 5.192, 10.121], [4.455, 5.193, 6.002], [5.246, 6.572, 5.64], [1.819, 4.564, 6.367], [5.322, 1.84, 12.239], [4.248, 5.209, 7.66], [7.104, 9.187, 15.578], [1.755, 2.876, 9.809], [5.804, 2.541, 16.913], [10.431, 8.224, 13.726], [0.328, 7.123, 8.963], [3.667, 8.468, 14.859], [10.243, 2.505, 14.529], [2.935, 3.858, 10.222], [0.644, 3.569, 8.871], [4.739, 2.2, 7.716], [10.146, 8.079, 6.589], [4.772, 8.794, 6.978], [8.981, 4.805, 11.289], [6.522, 4.073, 8.051], [7.016, 1.912, 6.439], [3.622, 9.763, 9.156], [6.17, 6.789, 8.098], [4.146, 0.876, 11.786], [5.922, 2.996, 6.96], [5.887, 7.631, 6.725], [7.81, 1.97, 10.312], [8.675, 8.676, 7.072], [1.164, 2.003, 11.054], [8.685, 10.321, 7.121], [8.664, 6.195, 15.22], [0.257, 4.085, 6.264], [2.465, 3.141, 6.888], [5.869, 8.441, 16.457], [2.119, 8.528, 7.406], [7.323, 1.287, 8.887], [10.026, 3.853, 7.717], [3.101, 0.407, 6.82], [5.366, 3.873, 5.7], [5.164, 7.901, 15.0], [0.922, 7.451, 7.469], [2.568, 9.565, 15.355], [8.229, 4.995, 12.725], [9.201, 5.213, 8.117], [4.125, 4.525, 11.16], [8.672, 6.184, 10.445], [3.167, 1.871, 7.568], [7.318, 8.254, 6.235], [10.066, 2.366, 22.999], [8.711, 9.37, 24.46], [3.46, 5.866, 24.47], [8.711, 5.865, 24.461], [10.079, 5.865, 22.993], [7.409, 4.113, 24.099], [10.078, 9.367, 22.991], [9.876, 5.971, 20.881], [7.202, 2.252, 20.626], [7.238, 5.797, 20.744], [2.164, 7.615, 24.1], [7.416, 7.616, 24.091], [4.5, 9.349, 20.806], [8.652, 0.63, 22.51], [6.261, 2.368, 24.528], [0.57, 2.28, 18.86], [8.301, 7.557, 20.376], [3.402, 4.108, 22.519], [0.432, 5.932, 17.08], [2.156, 0.618, 24.107], [9.312, 4.949, 18.806], [3.109, 5.1, 16.362], [1.624, 0.419, 18.806], [6.026, 5.483, 17.18], [10.324, 7.456, 15.614], [1.008, 2.366, 24.529], [5.931, 4.114, 22.715], [8.623, 0.764, 17.0], [3.025, 4.115, 20.428], [4.826, 5.866, 22.997], [0.683, 4.113, 22.716], [6.271, 5.871, 24.519], [5.074, 6.366, 14.644], [9.781, 2.374, 20.559], [3.415, 7.618, 22.515], [5.93, 0.62, 22.715], [4.814, 2.367, 23.006], [0.951, 6.001, 14.63], [3.2, 0.609, 20.366], [4.477, 5.853, 20.89], [6.272, 9.364, 24.521], [9.701, 0.126, 18.612], [5.941, 7.618, 22.703], [4.477, 0.691, 18.823], [7.409, 0.619, 24.098], [6.934, 4.027, 18.957], [4.826, 9.368, 22.999], [8.352, 0.6, 20.331], [3.452, 2.369, 24.488], [5.741, 5.842, 19.194], [8.653, 4.107, 22.511], [8.34, 4.08, 20.421], [1.019, 5.87, 24.524], [2.025, 2.295, 20.385], [3.46, 9.369, 24.471], [4.422, 7.435, 18.856], [0.682, 0.62, 22.716], [3.401, 0.63, 22.52], [5.024, 4.725, 15.707], [4.365, 4.047, 18.97], [2.158, 4.113, 24.106], [8.703, 2.368, 24.479], [1.092, 3.06, 17.078], [0.693, 7.617, 22.706], [4.509, 2.315, 20.871], [8.666, 7.618, 22.506], [5.698, 2.341, 19.136], [3.22, 7.611, 20.414], [7.346, 9.374, 20.53], [1.018, 9.363, 24.522], [1.188, 3.244, 14.51], [9.786, 7.76, 18.934], [4.052, 2.99, 15.039], [1.667, 7.698, 18.902], [6.878, 4.29, 14.919], [1.353, 8.819, 16.157], [0.62, 9.305, 19.359], [6.877, 0.286, 15.871], [9.282, 3.781, 14.979], [9.036, 2.508, 17.767], [8.642, 8.955, 16.048], [1.968, 5.971, 20.607], [4.978, 1.514, 15.531], [7.147, 0.671, 18.579], [2.682, 10.33, 10.839], [1.43, 4.557, 15.984], [9.861, 1.255, 15.466], [8.054, 4.418, 17.096], [1.976, 9.364, 20.72], [0.484, 6.009, 19.234], [1.855, 10.135, 13.991], [1.275, 4.241, 19.196], [7.032, 7.413, 18.853], [5.767, 9.251, 18.887], [9.906, 9.474, 20.854], [1.442, 6.189, 12.478]]}, "run_times": ["melt and quench of 2 cells with the learned potential PET-MAD, 64 runs (168 atoms): 2,266 to 6,217 s each on 4 vCPUs (AMD EPYC, Intel Xeon).", "r²SCAN relaxation, 128 runs (168 atoms): 132 to 744 s each on 16 vCPUs (AMD EPYC, Intel Xeon).", "HSE06 single point, 4 runs (168 atoms): 416 to 631 s each on 16 vCPUs (AMD EPYC)."]}